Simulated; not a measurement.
{"material": "amorphous Ta₄₇Bi₁₉Hf₁₈Ti₁₆ oxide", "nominal_atomic_percent": {"Bi": 6.05, "Hf": 5.73, "O": 68.15, "Ta": 14.97, "Ti": 5.1}, "how_its_cells_were_made": "The learned potential PET-MAD-S 1.6 cooled 6 melts of about 100 atoms (starting temperature 4200 to 4400 K) at 92 to 96 K/ps, with its pressure corrected to DFT's, to 45% of their starting temperature, and then to 300 K in a few ps. VASP, in r²SCAN+rVV10 without spin, then relaxed each glass's atoms and volume at 0 K. Springs kept the hot anions from pairing. So fast a quench leaves more disorder than a real glass has, and the composition may really crystallise or unmix.", "cell": "Number 1 of 6. One cell's values scatter about the glass's.", "atoms_in_the_cell": {"Bi": 6, "Hf": 6, "O": 66, "Ta": 14, "Ti": 5}, "structure": {"method": "A learned potential's quench, last relaxed in r²SCAN+rVV10 by our DFT code.", "cubic_cell_side_angstrom": 10.774, "positions_angstrom": {"Bi": [[10.17, 7.87, 7.16], [5.68, 3.06, 2.24], [4.39, 9.75, 3.36], [1.71, 1.3, 7.62], [0.28, 10.27, 4.52], [6.95, 5.43, 6.8]], "Hf": [[8.76, 0.74, 8.18], [4.48, 6.01, 4.37], [2.6, 2.33, 4.2], [7.11, 6.14, 1.87], [0.11, 3.75, 2.69], [5.21, 10.51, 8.75]], "O": [[5.5, 5.26, 2.84], [7.22, 3.83, 5.43], [8.97, 10.39, 2.33], [5.56, 6.98, 0.51], [3.98, 3.7, 8.94], [0.91, 3.35, 9.15], [1.6, 0.97, 5.49], [0.7, 5.65, 3.36], [3.28, 4.24, 4.16], [2.04, 9.38, 3.64], [9.34, 5.97, 1.9], [4.24, 1.42, 5.11], [0.72, 9.07, 6.14], [7.22, 7.87, 7.79], [1.82, 7.38, 1.66], [2.32, 5.62, 9.23], [6.24, 10.23, 2.22], [4.27, 7.56, 2.9], [7.13, 10.35, 4.76], [10.36, 8.03, 0.11], [5.34, 6.05, 8.68], [6.09, 3.03, 0.02], [6.49, 9.39, 10.17], [4.85, 5.17, 6.23], [7.68, 1.66, 6.57], [7.48, 4.15, 1.72], [5.85, 7.63, 5.29], [10.76, 6.19, 5.66], [9.02, 10.28, 10.22], [0.99, 8.67, 8.84], [5.01, 1.6, 7.51], [3.09, 10.35, 8.13], [9.4, 4.34, 4.13], [7.67, 6.4, 3.73], [7.97, 6.72, 10.22], [8.72, 7.75, 5.43], [9.23, 4.51, 7.03], [7.41, 1.49, 1.58], [0.65, 4.76, 0.77], [7.76, 8.11, 1.56], [10.46, 5.76, 9.05], [0.86, 3.44, 4.77], [6.85, 0.99, 9.05], [0.07, 0.24, 8.61], [3.06, 7.15, 7.29], [4.38, 0.76, 10.3], [2.68, 2.5, 0.31], [8.95, 4.42, 10.35], [2.28, 4.5, 6.74], [6.5, 1.85, 4.0], [8.71, 9.82, 7.07], [9.75, 2.63, 1.52], [5.83, 10.13, 6.76], [3.68, 1.13, 2.59], [9.04, 2.26, 9.58], [1.33, 10.68, 0.41], [3.68, 9.58, 1.35], [9.22, 1.66, 4.3], [6.87, 3.85, 8.24], [2.6, 6.69, 4.7], [4.81, 8.55, 8.62], [10.49, 8.02, 3.5], [3.37, 5.36, 0.84], [1.42, 2.28, 2.61], [10.02, 2.21, 7.2], [3.08, 7.96, 10.19]], "Ta": [[5.95, 1.08, 5.78], [5.67, 2.74, 9.03], [9.54, 6.39, 4.0], [7.61, 9.81, 1.03], [3.63, 7.27, 1.03], [0.09, 9.75, 10.13], [9.78, 6.22, 10.77], [3.58, 5.37, 7.82], [7.16, 8.77, 6.02], [6.29, 7.51, 9.47], [8.91, 3.08, 5.62], [3.06, 0.68, 0.86], [2.19, 4.27, 10.55], [9.93, 3.82, 8.72]], "Ti": [[7.92, 0.74, 3.33], [2.84, 8.51, 8.45], [1.49, 5.13, 5.19], [8.32, 2.82, 0.55], [1.52, 7.59, 3.38]]}}, "density": {"method": "The volume that VASP's r²SCAN+rVV10 gave after the learned potential's quench.", "known_error": "It was 4% from the measured density (root mean square) in 45 oxide glasses and dense films.", "g_per_cm3": 8.17}, "thermal_conductivity": {"method": "Calculated by the harmonic theory of Allen and Feldman, in r²SCAN+rVV10 without spin, by our plane-wave PAW DFT code. That relaxed the cell's atoms again at its volume, to 0.003 eV/Å, and found its force constants by perturbation theory, at 500 eV and Γ. They were interpolated to 4×4×4 wavevectors, with the long-ranged forces of the Born charges. A mode's diffusivity sums its couplings to the others by the heat flux, and we gave that sum's delta function a Gaussian's standard deviation of 1.1 meV, which is four spacings of the lower half of the modes. The modes have Bose–Einstein statistics, and the structure is frozen at every temperature. Anharmonicity, the long free paths of sound waves, any electrons' heat and a film's interfaces are left out.", "known_error": "It usually reads low, and it failed its check on films. For about 55 bulk oxide glasses at room temperature, it gave a median 0.8 of the measured value, and 0.65 to 1.1 for eight in ten. About a quarter of those were measured as diffusivities, which we multiplied by our own heat capacities. For 19 oxide and nitride films the median was 0.8 too, but that range was 0.5 to 1.6, and it predicted the changes between one laboratory's films no better than assuming none. In–Zn and In–Ga–Zn oxides read 0.45 to 0.75, and no oxide of Hf or Zr could be checked. Other temperatures are nearly unchecked, and the cold values can be much lower still, as Si₃N₄'s was at 100 K.", "cautions": ["Some of these results are doubtful; see the notes after them."], "at_300_k_w_per_m_k": 0.784, "along_x_y_and_z_at_300_k_w_per_m_k": [0.755, 0.833, 0.763], "by_temperature_w_per_m_k": {"100 K": 0.397, "150 K": 0.541, "200 K": 0.649, "250 K": 0.727, "300 K": 0.784, "400 K": 0.856, "500 K": 0.897, "600 K": 0.922}, "notes_on_the_results": {"cautions": ["In this cell, some interpolated modes away from Γ are imaginary, and are left out."]}}, "dielectric_response": {"method": "Perturbation theory in r²SCAN+rVV10 by our DFT code, on a shifted 2×2×2 mesh, with the ions' part from the harmonic modes at Γ. One soft mode can dominate that part in a cell.", "known_error": "These weren't themselves checked against measurements. In 356 oxide cells both constants were a median 2% above those of a method in VASP, whose static constant erred by about 25% against measured oxides. That one was 1.6 to 1.8 times too high for five of nine films with much La or Zr, and only 0.4 to 0.6 of the four highest measured constants, those of Nb₂O₅, SrTa₂O₆, LaLuO₃ and a bismuth borate.", "electronic_dielectric_constant": 4.97, "static_dielectric_constant": 31.5, "mean_born_charges_e": {"Bi": 4.35, "Hf": 5.37, "O": -2.62, "Ta": 6.41, "Ti": 5.02}}, "run_times": ["r²SCAN+rVV10 relaxation, perturbation theory with a field and Allen–Feldman sums in our DFT code (97 atoms): 596 s on 16 vCPUs (AMD EPYC)."]}